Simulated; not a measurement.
{"formula": "Sr2PtAl3", "space_group": "P6_3/mmc", "property": "plasma frequency and Fermi velocity", "method": {"name": "r²SCAN", "program": "The DFT code and BoltzTraP2 26.3.1", "known_error": "In our tests on 28 metals, its plasma frequencies missed the measured ones by 13% in the median and were mostly too high, most of all in the magnets Fe and FeSn, at 1.7 and 2.6 times the measured."}, "notes": ["BoltzTraP2 interpolated the bands from 80 irreducible k-points. The sums over the Fermi surface are at 300 K, without spin–orbit coupling. The plasma frequency is Drude's, unscreened. All electrons are taken to have one mean free path λ, which isn't calculated. Correlations that make electrons heavier are left out."], "structure": {"cell": {"a": 5.892, "c": 8.813}, "sites": [["Sr", "4f", "1/3", "2/3", 0.0519], ["Pt", "2a", 0, 0, 0], ["Al", "6h", 0.8459, 0.6918, 0.25]], "relaxed_in": "r²SCAN", "starting_structure": "a calculated one from the Alexandria database"}, "values": {"plasma_frequency_eV": 3.04, "rms_fermi_velocity_1e5_m_per_s": 5.08, "resistivity_times_mean_free_path_1e-16_ohm_m2": 28.4, "lowest_plasma_frequency_eV": 2.32, "highest_plasma_frequency_eV": 3.34, "resistivity_times_mean_free_path_along_best_axis_1e-16_ohm_m2": 23.8, "resistivity_times_mean_free_path_along_worst_axis_1e-16_ohm_m2": 46.2}, "ground_state": {"method": "r²SCAN", "program": "dft", "energy_above_hull_meV_per_atom": 67, "magnetic_order": "none"}, "notes_on_the_results": {"notes": ["The plasma frequency is 3.34 eV in the ab plane and 2.32 along c, with a root mean square of 3.04. On their own k-mesh, these sums have 0.30 states per eV and atom at the Fermi level.", "The resistivity times λ is 23.8 × 10⁻¹⁶ Ω m² in the ab plane and 46.2 along c, with a harmonic mean of 28.4."]}, "run_times": {"this_property": ["r²SCAN single point with band energies (12 atoms, 245 k-points, bands at 40 k-points): 16 s on 4 vCPUs (AMD EPYC).", "r²SCAN single point with band energies, 2 runs (12 atoms, 245 k-points): 7 s (bands at 80 k-points) and 16 s (bands at 320 k-points) on 16 vCPUs (AMD EPYC).", "BoltzTraP2, band interpolation and Boltzmann transport, 2 runs (12 atoms, 6 bands): 3 s (40 irreducible k-points) and 3 s (80 irreducible k-points) on 4 vCPUs (Intel Xeon).", "Together these used 7.6 vCPU-minutes."]}}